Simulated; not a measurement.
{"formula": "Pb2ReF8", "space_group": "P-1", "property": "altermagnetism and spin splitting", "method": {"name": "r²SCAN+rVV10", "program": "dft", "known_error": "Its classing of a given order agreed with a second analysis for all 137 antiferromagnets in our tests, so it is as sure as the calculated order and structure."}, "notes": ["The values leave out spin–orbit coupling.", "The remaining notes are on the crystal's structure and ground state.", "Without a U, the gap in r²SCAN+rVV10 of a compound with moments on an open d shell can be several times too narrow.", "With spin–orbit coupling a gap in r²SCAN+rVV10 is usually too narrow, so it needn't be nearer the real one than the gap without.", "The magnetic orders were compared without spin–orbit coupling, which is strong on Re, and can change which is lowest.", "r²SCAN+rVV10 can choose the wrong magnetic order, or give one to a crystal that really has none."], "caution": "The crystal's structure or ground state is in some doubt; see the notes after the results.", "structure": {"cell": {"a": 4.697, "b": 5.022, "c": 7.258, "alpha": 108.32, "beta": 104.5, "gamma": 94.92}, "sites": [["Pb", "2i", 0.3213, 0.3367, 0.6573], ["Re", "1a", 0, 0, 0], ["F", "2i", 0.2359, -0.004, 0.2634], ["F", "2i", 0.2591, 0.8107, 0.8491], ["F", "2i", 0.2454, 0.6075, 0.4515], ["F", "2i", 0.2379, 0.366, 0.0391]], "relaxed_in": "r²SCAN+rVV10", "starting_structure": "a calculated one from the Alexandria database"}, "values": {"is_altermagnet": false, "largest_spin_moment_within_a_sphere_μB": 1.46}, "ground_state": {"method": "r²SCAN+rVV10", "program": "dft", "energy_above_hull_meV_per_atom": 0, "magnetic_order": "antiferromagnetic"}, "notes_on_the_results": {"notes": ["In the calculated order, spins are opposed in all of the Re–Re pairs at 4.70 Å and in all at 5.02 Å. The real crystal's pattern can be another.", "It isn't an altermagnet, since a translation takes one spin's atoms to the other's, which makes the two spins' bands the same at every k-point. None of the orders that were searched is one.", "The remaining notes are on the crystal's structure and ground state.", "The crystal's relaxation moved far from the starting structure."]}}